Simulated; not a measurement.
{"formula": "Y3C", "space_group": "R-3m", "property": "magnetic moments under pressure", "method": {"name": "r²SCAN, from cells of slightly less and more volume with the shape and atoms relaxed, at 0 K", "program": "dft", "known_error": "In our tests of r²SCAN on three strongly magnetic metals, the net moment's fall with pressure was within 12% of the measured one in two of them, but three times too small in YFe₂, and in 29 crystals whose d ln m/d ln V was 1 or more, another meta-GGA found no magnetic order in half, and typically differed by a factor of two in the rest."}, "notes": ["The remaining notes are on the crystal's structure and ground state.", "r²SCAN can give a metal moments that are too large, or that the real one lacks, and can choose the wrong order."], "caution": "The crystal's structure or ground state is in some doubt; see the notes after the results.", "structure": {"cell": {"a": 3.604, "c": 27.801}, "sites": [["Y", "3a", 0, 0, 0], ["Y", "6c", 0, 0, 0.2153], ["C", "3b", 0, 0, 0.5]], "relaxed_in": "r²SCAN", "starting_structure": "a calculated one from the Alexandria database"}, "values": {"log_moment_slope_with_log_volume": 0.89, "hydrostatic_bulk_modulus_GPa": 51.5}, "ground_state": {"method": "r²SCAN", "program": "dft", "energy_above_hull_meV_per_atom": 56, "magnetic_order": "ferromagnetic", "kind_of_order_is_decided_in_this_method": false}, "notes_on_the_results": {"notes": ["With 2% less and more volume (steps of 0.02 in ln V), and the shape and atoms relaxed, in the same magnetic order, the pressure changes by +1.07 and −1.00 GPa, which is a bulk modulus of 51.5 GPa. Each 1% of volume changes a by 0.29% and c by 0.43%.", "The integral of the spin density's size, which is 0.44 μB per atom, changes by −1.90% when squeezed and by +1.68% when stretched, so d ln m/d ln V is 0.89. The net moment changes by −0.017 and +0.015 μB per formula unit.", "The remaining notes are on the crystal's structure and ground state.", "Another structure of this formula, one from Alexandria in space group Immm, lies 7 meV per atom below the crystal.", "A distortion to a lower symmetry shifts atoms by up to 0.03 Å, which is averaged out in the structure that is given."]}, "run_times": {"this_property": ["r²SCAN relaxation in a fixed cell, 5 runs (16 atoms, 256 k-points, spin-polarised): from 22 s (1 step) to 69 s (2 steps) on 16 vCPUs, summing to 3.7 min."]}}